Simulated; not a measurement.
{"material": "amorphous SiO₂/largely crystalline HfO₂ with an oxide layer of 50% Ta and 50% Y", "family": "dipole layers between amorphous silica and largely crystalline hafnia", "design": {"dopant": "Y", "codopant": "Ta", "share": 50}, "added_cations_1e14_per_cm2": {"Ta": 3.63, "Y": 3.63}, "method": "Learned potentials made this structure. NEP89 quenched the two films, and PET-MAD relaxed them, and then, with every mass set to 25 u, melted the middle of the stack at 5000 K, held it at 3200 K for 4.5 ps, cooled it to 1400 K in 9 ps and then to 100 K, and relaxed it. r²SCAN at 500 eV (PAW, Γ point, dipole correction) then relaxed it for up to 12 steps, towards 0.12 eV/Å. Atoms tagged 0 stayed where the potentials put them, and those tagged 2 moved as one body. The undoped stacks' and crystalline oxides' values were calculated beforehand in the DFT code, with the same PAW files. A threshold shift is the vacuum step of a blank, which is the same stack with a layer of HfO₂, less this stack's.", "check_against_measurements": "This method missed its check: for six elements, differences between mean shifts were 0.32 V off, where 0.25 was allowed and predicting no change gives 0.44. That supports a large change's direction, and not its size. The other quantities are unchecked. Measured with Y alone, in other stacks: −0.14 V for 0.1 nm of its oxide, and −0.22 V for 0.7 nm (Zheng et al., IEEE Transactions on Electron Devices, 2022).", "limits": "There is no silicon channel, gate metal or fixed charge, and the layer was put at the interface by hand. The potentials have no explicit long-range electrostatics. PET-MAD's energies favour large dipoles more than r²SCAN's do, so it probably exaggerates differences between layers. The slab's free faces can set its gap. The melt's height is fixed by an assumed volume for each oxide, which the added thickness mostly repeats.", "note": "This is one small glass. Its step scatters from glass to glass by 0.6 to 1.2 V, depending on the layer, so only the mean of many is a prediction. A state's shares are as the DFT code divides it among the atoms, and another division would give other shares.", "zero_of_the_shifts": "The blank only adds HfO₂ to HfO₂, which should shift nothing, yet its vacuum step lies 0.26 ± 0.05 V from that of the stack with no layer, for an unknown cause. So the zero of these shifts is unsure by about that much, and those from the blank were mostly more negative than the measured ones. This layer's mean shift is negative from the blank and positive from the stack with no layer, so the calculation doesn't show which way it moves a threshold.", "threshold_shift_of_all_cells_V": {"mean": -0.255, "standard_error": 0.076, "cells": 125, "mean_from_the_stack_with_no_layer": 0.014}, "r2SCAN": {"vacuum_step_hafnia_less_silica_eV": -2.053, "slab_gap_eV": 4.007, "highest_filled_state_shares": {"Si": 0.03, "O": 0.93, "Hf": 0.0, "Y": 0.03, "Ta": 0.01}, "lowest_empty_state_shares": {"Si": 0.0, "O": 0.38, "Hf": 0.39, "Y": 0.01, "Ta": 0.22}, "threshold_shift_V": 0.573, "largest_force_left_eV_per_angstrom": 0.104, "dopants": {"Ta": {"effective_coordination_number": 4.75, "oxygen_bond_angstrom": 1.916, "share_of_its_oxygens_on_Si": 0.28, "share_of_its_oxygens_on_Hf": 0.44}, "Y": {"effective_coordination_number": 5.61, "oxygen_bond_angstrom": 2.276, "share_of_its_oxygens_on_Si": 0.42, "share_of_its_oxygens_on_Hf": 0.47}}, "Si_O_Si_bridges": 42, "oxygens_on_one_Si": 12, "O_O_bonds": 0}, "structure_from_the_learned_potentials": {"cell_angstrom": [10.5, 10.5, 30.0], "elements": "Si O Si O O O O O O Si O O Si O O O Si O O O Si O O O Si O O O O O Si O Si Si Si Si Si Si O O O O O Si Si O O O Si O O Si O Si Si O O Si O Si O O O O Si O O O O O Si O O Hf O O O O O O O O Hf Hf O Hf O O Hf O O O O O O O O O Hf Hf Hf Hf Hf Hf Hf O Hf O O O O O Hf Hf Hf Hf O O O Hf O O O Hf O O O Hf O O O O O Hf Hf O O O O Hf O Hf O O O Y O O O Ta O Ta O O O O O Ta O Y O Y Y O O O Ta O", "tags": "001010011000010001111111000001010000111000110110110101100110010001101110211221221112112121212112221212111221111211212211222211222212122112121221111111111111111111111111", "positions_angstrom": [[4.132, 8.754, 6.162], [2.688, 8.373, 5.46], [8.512, 10.274, 13.063], [7.721, 10.191, 6.523], [7.749, 9.946, 14.515], [3.812, 10.216, 6.77], [1.936, 1.716, 6.28], [4.307, 2.738, 10.416], [5.424, 8.046, 11.243], [5.612, 3.394, 6.874], [0.353, 2.418, 8.37], [10.269, 0.332, 6.876], [8.254, 7.881, 8.697], [9.261, 2.621, 10.564], [8.756, 3.938, 8.132], [3.432, 5.638, 8.58], [9.342, 2.672, 8.964], [2.117, 1.762, 11.148], [3.243, 3.619, 12.803], [6.781, 3.027, 10.91], [3.323, 9.018, 14.208], [5.54, 5.271, 10.697], [9.772, 0.678, 13.468], [1.371, 6.22, 10.083], [0.407, 1.832, 6.832], [3.043, 1.366, 8.55], [9.001, 9.326, 8.68], [4.945, 4.82, 6.451], [0.233, 7.231, 5.782], [1.048, 2.556, 13.57], [9.237, 6.753, 6.22], [3.219, 8.044, 10.058], [8.638, 3.799, 6.506], [2.546, 6.866, 9.205], [3.883, 5.871, 7.025], [1.753, 7.31, 6.308], [0.928, 5.778, 11.585], [1.343, 10.024, 16.328], [4.089, 10.484, 10.578], [9.83, 2.774, 6.005], [2.514, 5.866, 6.13], [5.71, 3.415, 8.478], [8.464, 3.031, 12.989], [1.9, 3.012, 12.21], [7.04, 8.724, 6.304], [1.874, 0.877, 17.066], [7.579, 8.868, 16.932], [8.46, 1.379, 8.486], [5.558, 3.698, 10.102], [7.722, 0.74, 11.973], [4.424, 7.41, 7.05], [8.648, 7.348, 11.716], [5.634, 8.903, 5.5], [5.82, 6.52, 11.786], [8.026, 2.308, 11.586], [9.16, 6.843, 7.843], [8.917, 5.226, 5.792], [3.386, 1.426, 10.163], [8.113, 7.419, 10.19], [3.354, 1.25, 6.981], [6.888, 8.104, 7.826], [9.932, 6.415, 11.819], [7.098, 3.296, 6.209], [4.581, 2.198, 6.47], [8.854, 0.055, 7.636], [1.882, 6.291, 12.733], [3.311, 9.016, 12.589], [1.863, 7.658, 7.927], [5.109, 6.364, 13.21], [4.738, 9.67, 14.743], [4.029, 8.933, 11.131], [8.114, 7.74, 5.557], [9.162, 1.525, 24.486], [6.896, 1.551, 18.999], [8.014, 5.029, 20.879], [6.353, 1.522, 24.536], [9.163, 5.027, 24.483], [8.135, 8.652, 20.855], [1.423, 3.273, 22.724], [3.918, 8.523, 24.487], [7.829, 6.809, 18.963], [0.404, 3.144, 18.792], [1.752, 8.713, 19.228], [10.457, 10.272, 24.112], [5.498, 3.378, 18.484], [4.175, 3.247, 20.448], [3.913, 1.53, 24.482], [5.343, 4.931, 20.628], [7.79, 1.524, 23.013], [5.386, 1.604, 20.46], [3.954, 6.772, 22.527], [8.036, 1.367, 20.827], [9.169, 8.525, 24.486], [7.568, 4.921, 17.139], [4.12, 2.275, 16.111], [3.91, 5.027, 24.487], [6.352, 5.023, 24.537], [3.948, 3.28, 22.527], [6.85, 4.972, 19.112], [5.207, 6.774, 24.112], [6.376, 8.228, 18.561], [2.542, 5.025, 23.011], [9.524, 3.281, 20.414], [9.194, 6.826, 20.46], [4.103, 6.599, 20.413], [6.673, 3.274, 22.723], [10.46, 6.774, 24.108], [2.547, 6.785, 18.985], [5.131, 8.394, 16.969], [2.817, 1.574, 20.85], [5.854, 10.209, 18.91], [9.199, 3.272, 22.529], [1.406, 4.906, 18.83], [1.598, 1.496, 19.125], [7.79, 5.024, 23.012], [4.452, 10.202, 20.479], [9.202, 10.272, 22.528], [1.103, 5.024, 24.534], [1.935, 8.695, 17.164], [9.434, 10.306, 20.389], [1.103, 1.523, 24.54], [6.359, 8.525, 24.538], [6.676, 10.273, 22.72], [5.202, 3.274, 24.11], [8.423, 6.879, 15.316], [6.687, 1.061, 16.935], [6.678, 6.775, 22.726], [5.21, 10.272, 24.111], [1.426, 10.274, 22.724], [3.953, 10.27, 22.529], [0.099, 8.206, 20.24], [9.203, 6.775, 22.526], [2.976, 3.2, 18.764], [2.545, 8.525, 23.012], [2.539, 1.524, 23.013], [0.091, 1.554, 20.682], [2.75, 4.926, 20.774], [1.429, 6.776, 22.718], [10.488, 5.166, 20.329], [10.453, 3.272, 24.113], [0.53, 10.291, 19.066], [7.794, 8.524, 23.014], [1.109, 8.522, 24.535], [5.312, 8.29, 20.376], [3.204, 10.296, 18.95], [3.488, 6.95, 16.904], [9.809, 4.242, 15.153], [2.115, 9.922, 14.881], [8.812, 8.828, 12.378], [9.102, 5.52, 16.338], [8.044, 3.248, 19.06], [8.403, 0.077, 16.542], [5.23, 6.385, 18.596], [7.361, 6.629, 12.382], [9.079, 1.741, 15.791], [10.22, 9.913, 16.307], [10.453, 5.868, 17.657], [4.136, 3.778, 17.073], [2.473, 4.864, 17.005], [3.384, 5.402, 13.902], [8.556, 0.32, 18.528], [4.549, 0.166, 16.739], [6.579, 8.072, 15.002], [4.716, 5.158, 15.957], [2.882, 8.561, 20.908], [3.222, 7.529, 14.86], [9.796, 2.505, 14.212], [0.908, 4.14, 11.545]]}, "structure_after_r2SCAN": {"cell_angstrom": [10.5, 10.5, 30.0], "elements": "Si O Si O O O O O O Si O O Si O O O Si O O O Si O O O Si O O O O O Si O Si Si Si Si Si Si O O O O O Si Si O O O Si O O Si O Si Si O O Si O Si O O O O Si O O O O O Si O O Hf O O O O O O O O Hf Hf O Hf O O Hf O O O O O O O O O Hf Hf Hf Hf Hf Hf Hf O Hf O O O O O Hf Hf Hf Hf O O O Hf O O O Hf O O O Hf O O O O O Hf Hf O O O O Hf O Hf O O O Y O O O Ta O Ta O O O O O Ta O Y O Y Y O O O Ta O", "tags": "001010011000010001111111000001010000111000110110110101100110010001101110211221221112112121212112221212111221111211212211222211222212122112121221111111111111111111111111", "positions_angstrom": [[4.132, 8.754, 6.162], [2.688, 8.373, 5.46], [8.553, 10.07, 12.901], [7.721, 10.191, 6.523], [7.701, 9.662, 14.281], [3.812, 10.216, 6.77], [1.936, 1.716, 6.28], [4.275, 2.702, 10.401], [5.457, 8.003, 11.239], [5.612, 3.394, 6.874], [0.353, 2.418, 8.37], [10.269, 0.332, 6.876], [8.254, 7.881, 8.697], [9.239, 2.592, 10.565], [8.756, 3.938, 8.132], [3.432, 5.638, 8.58], [9.342, 2.672, 8.964], [2.1, 1.566, 11.096], [3.217, 3.362, 12.734], [6.737, 2.878, 10.904], [3.258, 8.733, 14.062], [5.575, 5.194, 10.713], [9.786, 0.469, 13.377], [1.364, 6.234, 10.074], [0.407, 1.832, 6.832], [3.043, 1.366, 8.55], [9.001, 9.326, 8.68], [4.945, 4.82, 6.451], [0.233, 7.231, 5.782], [0.954, 2.439, 13.449], [9.237, 6.753, 6.22], [3.3, 8.028, 9.973], [8.638, 3.799, 6.506], [2.546, 6.866, 9.205], [3.883, 5.871, 7.025], [1.753, 7.31, 6.308], [0.906, 5.593, 11.488], [1.171, 9.649, 16.139], [4.168, 10.442, 10.555], [9.83, 2.774, 6.005], [2.514, 5.866, 6.13], [5.71, 3.415, 8.478], [8.373, 2.782, 12.998], [1.854, 2.829, 12.118], [7.04, 8.724, 6.304], [1.573, 0.53, 16.891], [7.369, 8.525, 16.68], [8.46, 1.379, 8.486], [5.556, 3.618, 10.093], [7.772, 0.542, 11.809], [4.424, 7.41, 7.05], [8.698, 7.194, 11.637], [5.634, 8.903, 5.5], [5.853, 6.473, 11.742], [8.004, 2.148, 11.533], [9.16, 6.843, 7.843], [8.917, 5.226, 5.792], [3.404, 1.357, 10.141], [8.073, 7.308, 10.152], [3.354, 1.25, 6.981], [6.888, 8.104, 7.826], [9.87, 6.127, 11.721], [7.098, 3.296, 6.209], [4.581, 2.198, 6.47], [8.854, 0.055, 7.636], [1.829, 6.049, 12.678], [3.224, 8.858, 12.456], [1.863, 7.658, 7.927], [5.152, 6.302, 13.178], [4.708, 9.327, 14.556], [4.066, 8.891, 11.072], [8.114, 7.74, 5.557], [8.986, 1.095, 24.237], [6.731, 1.137, 18.761], [7.824, 4.625, 20.621], [6.177, 1.093, 24.287], [8.987, 4.598, 24.235], [7.955, 8.211, 20.602], [1.247, 2.844, 22.476], [3.743, 8.094, 24.238], [7.658, 6.397, 18.686], [0.216, 2.767, 18.587], [1.566, 8.298, 19.01], [10.282, 9.842, 23.864], [5.293, 2.978, 18.233], [4.004, 2.821, 20.208], [3.738, 1.1, 24.233], [5.158, 4.508, 20.401], [7.615, 1.095, 22.764], [5.215, 1.195, 20.212], [3.778, 6.343, 22.278], [7.856, 0.941, 20.59], [8.993, 8.096, 24.238], [7.384, 4.509, 16.908], [3.882, 1.845, 15.907], [3.734, 4.598, 24.239], [6.176, 4.593, 24.288], [3.772, 2.851, 22.278], [6.656, 4.565, 18.86], [5.032, 6.344, 23.864], [6.202, 7.83, 18.31], [2.366, 4.595, 22.762], [9.332, 2.862, 20.178], [9.042, 6.387, 20.185], [3.952, 6.192, 20.172], [6.498, 2.845, 22.474], [10.284, 6.344, 23.86], [2.39, 6.389, 18.78], [4.917, 8.007, 16.785], [2.647, 1.139, 20.618], [5.674, 9.81, 18.663], [9.024, 2.843, 22.28], [1.239, 4.512, 18.695], [1.386, 1.093, 18.904], [7.614, 4.595, 22.764], [4.259, 9.8, 20.225], [9.026, 9.843, 22.28], [0.928, 4.595, 24.285], [1.729, 8.303, 16.954], [9.245, 9.872, 20.152], [0.927, 1.093, 24.291], [6.184, 8.096, 24.29], [6.501, 9.843, 22.472], [5.027, 2.845, 23.862], [8.32, 6.554, 15.187], [6.546, 0.703, 16.698], [6.502, 6.346, 22.477], [5.034, 9.843, 23.862], [1.251, 9.845, 22.476], [3.777, 9.841, 22.281], [-0.064, 7.774, 20.042], [9.027, 6.346, 22.278], [2.79, 2.759, 18.546], [2.37, 8.096, 22.764], [2.363, 1.095, 22.765], [-0.103, 1.139, 20.451], [2.57, 4.504, 20.53], [1.253, 6.346, 22.47], [10.323, 4.719, 20.209], [10.278, 2.843, 23.864], [0.346, 9.863, 18.876], [7.619, 8.095, 22.765], [0.934, 8.093, 24.287], [5.13, 7.884, 20.123], [3.019, 9.892, 18.696], [3.308, 6.549, 16.704], [9.741, 3.97, 15.149], [2.078, 9.641, 14.766], [9.01, 8.671, 12.218], [8.942, 5.228, 16.268], [7.847, 2.838, 18.828], [8.264, -0.29, 16.302], [5.059, 5.969, 18.364], [7.37, 6.634, 12.398], [8.998, 1.411, 15.71], [10.054, 9.487, 16.032], [10.23, 5.579, 17.667], [3.903, 3.351, 16.855], [2.259, 4.48, 16.861], [3.426, 5.172, 13.71], [8.395, -0.09, 18.295], [4.451, -0.233, 16.534], [6.5, 7.731, 14.692], [4.499, 4.75, 15.753], [2.71, 8.167, 20.675], [3.121, 7.247, 14.691], [9.74, 2.262, 14.176], [0.973, 3.97, 11.333]]}, "run_times": ["melt and quench of 2 cells with the learned potential PET-MAD, 64 runs (168 atoms): 2,266 to 6,217 s each on 4 vCPUs (AMD EPYC, Intel Xeon).", "r²SCAN relaxation, 128 runs (168 atoms): 132 to 744 s each on 16 vCPUs (AMD EPYC, Intel Xeon).", "HSE06 single point, 4 runs (168 atoms): 416 to 631 s each on 16 vCPUs (AMD EPYC)."]}